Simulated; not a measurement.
{"formula": "Cs3SiF7", "space_group": "P4/mbm", "property": "dielectric response", "method": {"name": "r²SCAN perturbation theory, at 0 K", "program": "dft", "known_error": "In our tests against measurements, in r²SCAN, electronic permittivities of main-group and closed-shell compounds were typically 4% too high (65 crystals), and static ones under 20 were 4% off (85, mostly measured at room temperature)."}, "notes": ["The indices and the reflectance, at normal incidence, hold well below the gap and above the vibrations, and the polarisability is by Clausius and Mossotti's relation. A single permittivity is a mean over directions, and the single index and the reflectance follow from the mean electronic permittivity. The principal indices are listed lowest first, and the birefringence is their spread.", "Tensors have x along a and y in the plane of a and b, and a Born tensor is that of the atom at its site's listed position, with a row for each direction of the field. An element's sites are numbered in the structure's order.", "The listed frequencies are harmonic, at Γ and transverse, with each degenerate set given once. Stability away from Γ wasn't calculated.", "The remaining notes are on the crystal's structure and ground state.", "The gap of a halide in r²SCAN is typically 25 to 35% too narrow, by our tests."], "values": {"static_permittivity": 7.3, "electronic_permittivity": 2.17, "ionic_permittivity": 5.14, "refractive_index": 1.47, "principal_refractive_indices": [1.47, 1.47, 1.475], "birefringence": 0.005, "reflectance_below_the_gap": 0.036, "electronic_polarisability_Å3_per_formula_unit": 14.1, "static_permittivity_tensor": [[7.23, 0, 0], [0, 7.23, 0], [0, 0, 7.45]], "electronic_permittivity_tensor": [[2.16, 0, 0], [0, 2.16, 0], [0, 0, 2.18]], "born_charges_e": [{"site": "Cs1", "mean": 1.33, "tensor": [[1.31, 0, 0], [0, 1.31, 0], [0, 0, 1.37]]}, {"site": "Cs2", "mean": 1.35, "tensor": [[1.34, -0.04, 0], [-0.04, 1.34, 0], [0, 0, 1.36]]}, {"site": "Si", "mean": 3.53, "tensor": [[3.43, 0.05, 0], [0.05, 3.43, 0], [0, 0, 3.71]]}, {"site": "F1", "mean": -1.3, "tensor": [[-1.33, 0.01, 0], [-0.01, -1.33, 0], [0, 0, -1.24]]}, {"site": "F2", "mean": -1.03, "tensor": [[-1.08, -0.21, 0], [-0.21, -1.08, 0], [0, 0, -0.95]]}, {"site": "F3", "mean": -1.05, "tensor": [[-0.99, -0.12, 0.21], [-0.12, -0.99, 0.21], [0.23, 0.23, -1.17]]}], "infrared_active_frequencies_cm-1": [43, 51, 58, 63, 89, 94, 97, 111, 138, 179, 258, 268, 469, 470, 474, 706, 708, 746], "permittivity_that_each_adds": [0.54, 0.23, 0.24, 0.17, 0.57, 0.77, 0.62, 0.76, 0.8, 0.04, 0.0, 0.0, 0.05, 0.0, 0.03, 0.19, 0.11, 0.01], "other_optical_frequencies_cm-1": [50, 51, 56, 64, 66, 71, 79, 79, 88, 88, 89, 100, 102, 255, 256, 265, 387, 389, 391, 392, 397, 468, 473, 474, 486, 645, 646, 709], "highest_polar_longitudinal_frequency_cm-1": 765}, "structure": {"cell": {"a": 8.256, "c": 6.175}, "sites": [["Cs", "2a", 0, 0, 0], ["Cs", "4h", 0.1935, 0.6935, 0.5], ["Si", "2d", 0, 0.5, 0], ["F", "2b", 0, 0, 0.5], ["F", "4g", 0.1452, 0.6452, 0], ["F", "8k", 0.3973, 0.8973, 0.1953]], "relaxed_in": "r²SCAN", "starting_structure": "a measured one from the Crystallography Open Database"}, "ground_state": {"method": "r²SCAN", "program": "dft", "energy_above_hull_meV_per_atom": 0, "magnetic_order": "none"}, "notes_on_the_results": {"notes": ["Of the 5.14 that the ions add to the mean permittivity, 0.80 comes from the vibration at 138 cm⁻¹ (kinetic energy 93% F), 0.77 from that at 94 cm⁻¹ (65% F, 20% Cs and 15% Si) and 0.76 from that at 111 cm⁻¹ (50% F and 41% Cs). The lowest vibration that adds 0.1 or more is at 43 cm⁻¹ (86% Cs and 11% F), and adds 0.54. The polar vibrations' mean frequency, weighted by what each adds and taken over inverse squares, is 79 cm⁻¹.", "The lowest optical vibration's kinetic energy is 86% Cs and 11% F, and the highest one's 64% Si and 36% F.", "The structure's symmetry forbids piezoelectricity."]}, "run_times": {"this_property": ["r²SCAN DFPT Γ-point phonons, permittivity and Born charges with their ground state (22 atoms, 24 k-points, further k-points of its own for the field's response): 30 s on 16 vCPUs (AMD EPYC)."]}}